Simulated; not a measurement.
{"step": "O2* → 2 O*", "face": "ZrSi₂(021)", "about": "Part of a network of reactions for the thermal atomic layer deposition of ZrSi2 on itself. The slab was cut from the crystal at rev-vdW-DF2's lattice (a = 3.698, b = 14.789, c = 3.674 Å), and is 8.9 Å thick, with its lowest 56% of atoms held and Si outermost. In rev-vdW-DF2 it had the lowest surface energy, by only 2.8%, of 36 endings of 9 low-index faces that aren't polar, each in its smallest cell, at chemical potentials midway between those of the film's equilibria with its two neighbouring solids. In rev-vdW-DF2's tests of this slab with Cl, CO and an adatom, a finer k-mesh than the energies' moved an energy of adsorption by up to 0.02 eV (1.3%), a wider cell (where the site was the same) by 0.03 eV (2.3%), and more held layers by 0.10 eV (7.1%), where the percentages are of those energies' mean size. By rev-vdW-DF2's static energies this ending would take up more Si even at the film's Si-poor limit, so a lone fragment here binds to a face that would probably be partly covered.", "method": "Plane-wave PAW DFT in our DFT code. rev-vdW-DF2 made the structures and vibrations, from starts that learned potentials proposed, and r²SCAN+rVV10, optB88-vdW and RPBE are single points on those structures. optB88-vdW is close kin to rev-vdW-DF2, so their agreement shows little, and RPBE has no dispersion, so it binds large fragments too weakly. A star marks what is adsorbed. Each fragment is alone in its cell on a clean face, where a film that grows is crowded and rough. Energies are electronic, with no zero-point energy unless they say so. The slab is Zr18Si36, with its lowest 30 atoms held, in a cell of 0.92 nm² by 22.5 Å, with a dipole correction. Its k-mesh is 2×2 shifted for structures and 3×3 for energies, which are extrapolated from a Gaussian smearing of 0.2 eV. Each energy had a search for lower electronic states. rev-vdW-DF2's also tested for a magnet, and the other methods have spin only where it found one. Wavenumbers are with the slab held still, so by the reduced mass the stretch of a bond to one of its atoms is too low, by up to about half where that atom is much the lighter. Reactants and products are each at their lowest found, and apart, from runs that aren't among those timed here. For a metal complex that any cycle doses, a whole silane, H2, O2, O3 and N2O, that is only among the forms in which it lands from the gas. Free molecules and solids were relaxed in rev-vdW-DF2 too, in cells and meshes of their own, and each method has one cutoff for them and the slab. Atoms count as bonded within 1.22 times the sum of their covalent radii plus 0.1 Å, and hollows of different stacking aren't told apart.", "search": "The learned potential PET-MAD began 18 scans and 40 guesses with the bonds half made, and refined the lowest, which it also tried at 24 other places. Another learned potential climbed from 32 copies of the lowest tops. DFT tried 1 of the lowest paths, and a lower one may exist. Moves between sites and conformers are taken to be faster than the step. One calculator jumped between all these structures, which is the likely cause of any warning on its trajectory's energy.", "known_errors": ["Against 15 barriers of small molecules on Ru, Rh, Ir and NiAl, derived from measurements (three are those of functionals that match molecular beams, one of them RPBE), the mean absolute error was 0.41 eV (46% of the mean size) in rev-vdW-DF2, 0.50 (55%) in r²SCAN+rVV10, 0.35 (39%) in optB88-vdW and 0.16 (18%) in RPBE. On average rev-vdW-DF2 put the 7 from the gas 0.56 eV (77%) too low, the 5 splittings on the surface 0.29 eV (31%) too low and the 3 recombinations 0.28 eV (22%) too high. In rev-vdW-DF2, 29 differences between them of over 0.2 eV (0.87 on average) were 58% off, and 86% had the right sign. So rev-vdW-DF2 missed our pass mark (0.2 eV and 25%, with differences under 50% off and 85% right in sign). RPBE met it. Trends between faces are barely tested. No measured case had a halogen, a precursor or a large ligand, or was on Mo or a silicide.", "A random 162 steps were searched again on PET-MAD alone, about three times as hard and from another seed. In rev-vdW-DF2 its top was over 0.1 eV lower (about 14% of a typical barrier) in 24, and that much higher in 11. Only 10 of the lower ones were converged saddles that lead to the products, and those were at most 0.5 eV lower.", "As a test of the program alone, VASP made r²SCAN+rVV10 single points on the same structures for 1099 steps of smaller fragments without spin. Its barriers differed from our DFT code's by a mean 0.004 eV (0.6% of their mean size), and by at most 0.03."], "outcome": "The top is a saddle that was converged on DFT's forces, with a negative curvature along its mode. DFT relaxations from its two sides gave the structures before and after it. Those could stop at 0.05 eV/Å, so either may be a shelf and no true minimum. The saddle's mode hardly changes the reacting O–O distance, so it's mainly another motion, such as a turn, a slide or an approach to the slab.", "top_above_the_reactants_eV": {"rev-vdW-DF2": 0.08, "r²SCAN+rVV10": 0.1, "optB88-vdW": 0.07, "RPBE": 0.09, "range": "0.03 eV, of values near zero (0.03 eV without RPBE)"}, "top_above_the_free_molecule_eV": {"rev-vdW-DF2": -2.83, "r²SCAN+rVV10": -2.74, "optB88-vdW": -2.92, "RPBE": -2.13, "range": "0.79 eV, 30% of their mean size (0.18 eV without RPBE)", "signs": "agree"}, "reaction_energy_eV": {"rev-vdW-DF2": -4.96, "r²SCAN+rVV10": -5.08, "optB88-vdW": -5.07, "RPBE": -4.64, "range": "0.44 eV, 9% of their mean size (0.12 eV without RPBE)", "signs": "agree"}, "rates": {"about": "By transition-state theory, at kT/h over the highest in free energy of the top and the two sides, with no tunnelling, diffusion or count of equivalent paths. Where two fragments meet, a constant is per site, and is to be multiplied by both coverages. The adsorbate's atoms vibrate harmonically on a rigid slab, with imaginary modes and those under 50 cm⁻¹ raised to that, which understates the entropy of what is loosely bound.", "°C": [200, 300, 400], "forward": {"rev-vdW-DF2_zero_point_change_to_the_top_eV": -0.02, "rev-vdW-DF2_prefactor_over_the_top_at_300_°C_per_s": "3.8e+12", "log10_rate_constant_per_s": {"rev-vdW-DF2": [11.9, 12.0, 12.1], "r²SCAN+rVV10": [11.6, 11.8, 11.9], "optB88-vdW": [12.0, 12.1, 12.2], "RPBE": [11.8, 12.0, 12.1], "range": [0.4, 0.3, 0.3], "range_without_RPBE": [0.4, 0.3, 0.3]}}, "backward": {"rev-vdW-DF2_zero_point_change_to_the_top_eV": -0.03, "rev-vdW-DF2_prefactor_over_the_top_at_300_°C_per_s": "1.5e+13", "log10_rate_constant_per_s": {"rev-vdW-DF2": [-40.3, -30.9, -24.3], "r²SCAN+rVV10": [-41.8, -32.2, -25.4], "optB88-vdW": [-41.3, -31.8, -25.1], "RPBE": [-36.9, -28.2, -22.0], "range": [4.9, 4.0, 3.4], "range_without_RPBE": [1.5, 1.3, 1.1]}}, "from_the_gas": {"about": "Of an ideal gas that is trapped at every collision, and then either leaves or takes this step, on 15 sites a nm².", "collisions_per_site_and_s_at_10_Pa": [14000.0, 13000.0, 12000.0], "log10_chance_per_collision": {"rev-vdW-DF2": [0.0, 0.0, 0.0], "r²SCAN+rVV10": [0.0, 0.0, 0.0], "optB88-vdW": [0.0, 0.0, 0.0], "RPBE": [0.0, 0.0, 0.0], "range": [0.0, 0.0, 0.0], "range_without_RPBE": [0.0, 0.0, 0.0]}}}, "in_rev-vdW-DF2": {"apart": {"O2*": "O to 1 Si; O to 1 Zr", "O*": "O to 1 Si and 2 Zr"}, "along_the_path": {"before": {"eV_against_the_top_on_the_structures_mesh": -0.08, "parting_O1–O2_Å": 1.46, "bonded": "O to 1 Si; O to 1 Zr"}, "top": {"eV_against_the_top_on_the_structures_mesh": 0.0, "parting_O1–O2_Å": 1.51, "bonded": "O to 1 Si; O to 1 Zr"}, "after": {"eV_against_the_top_on_the_structures_mesh": -4.81, "parting_O1–O2_Å": 2.79, "bonded": "O to 1 Si and 1 Zr; O to 1 Si and 2 Zr"}}, "at_the_top": {"bonds_to_the_slab_Å": {"O1–Si(s)": [1.7], "O2–Zr(s)": [2.04]}, "own_bonds_Å": {"O1–O2": 1.51}, "bader_charge_e": -1.42, "bader_charges_e": {"O1": -0.84, "O2": -0.57}, "work_function_eV": {"clean": 4.95, "with_it": 5.32}, "d_band_centre_of_the_bonded_atoms_when_clean_eV": 1.31, "largest_move_of_a_slab_atom_Å": 0.28, "wavenumbers_cm-1": "139i 110 215 485 579 624", "structure_Å": "O1 0.00 0.00 0.97; O2 -0.77 1.30 0.93; Si(s) 0.56 -0.35 -0.60; Zr(s) -1.74 1.29 -0.86"}}, "doubts": ["Some of these results are doubtful; see the notes after them."], "notes_on_the_results": {"doubts": ["On PET-MAD the molecule broke as it landed in 31 of 40 tries, so it probably also has a faster way to split than this one."]}, "run_times": ["a search for a fragment's poses with the learned potential PET-MAD (56 atoms): 191 s on 16 vCPUs (Intel Xeon).", "a search for a step's saddles with the learned potential PET-MAD (56 atoms): 795 s on 16 vCPUs (AMD EPYC).", "rev-vdW-DF2 search for a saddle and its ends in our DFT code, with the learned potential PET-MAD choosing the steps, 2 runs (56 atoms): 140 to 259 s each on 16 vCPUs (AMD EPYC, Intel Xeon).", "rev-vdW-DF2 relaxation of a slab in our DFT code (54 atoms): 18 s on 16 vCPUs (AMD EPYC).", "rev-vdW-DF2 single point on a slab in our DFT code, with a search for lower electronic states, 3 runs (54 to 56 atoms): 11 to 236 s each on 16 vCPUs (AMD EPYC, Intel Xeon).", "r²SCAN+rVV10 single point on a slab in our DFT code, with a search for lower electronic states, 2 runs (54 to 56 atoms): 40 to 76 s each on 16 vCPUs (AMD EPYC, Intel Xeon).", "optB88-vdW single point on a slab in our DFT code, with a search for lower electronic states, 2 runs (54 to 56 atoms): 45 to 50 s each on 16 vCPUs (Intel Xeon).", "RPBE single point on a slab in our DFT code, with a search for lower electronic states, 2 runs (54 to 56 atoms): 12 to 27 s each on 16 vCPUs (AMD EPYC, Intel Xeon).", "searches for saddles and their ends with a learned potential, and not DFT (56 atoms): 33 s on one shared H100.", "rev-vdW-DF2 force constants of an adsorbate by finite differences in our DFT code (56 atoms): 120 s on 16 vCPUs (AMD EPYC)."]}